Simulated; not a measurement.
{"formula": "Y2CoSi3", "space_group": "P6/mmm", "property": "electric field gradients and quadrupole couplings", "method": {"name": "r²SCAN", "program": "dft", "known_error": "In our tests on 74 crystals, 83 quadrupole couplings of various elements lay typically 10% from the measured ones, and within 25% four times in five, though small ones can be far off."}, "notes": ["The gradients are for atoms at rest. Vzz is the tensor's principal value of largest size. A coupling is the size of eQVzz/h, for the isotope's tabulated quadrupole moment Q (Stone, IAEA, INDC(NDS)-0833, 2021). A site's number counts its element's sites in the structure's order.", "The remaining notes are on the crystal's structure and ground state.", "r²SCAN puts the magnetic metals Cr, Fe and Co too low in energy beside many of their compounds, so one that has been made can seem unstable, most of all where that element is among its competing phases."], "caution": "Some of these results are doubtful; see the notes after them.", "structure": {"cell": {"a": 7.932, "c": 4.048}, "sites": [["Y", "1a", 0, 0, 0], ["Y", "3f", 0.5, 0, 0], ["Co", "2d", "1/3", "2/3", 0.5], ["Si", "6m", 0.1723, 0.3446, 0.5]], "relaxed_in": "r²SCAN", "starting_structure": "a guess, made by putting other elements into another crystal's structure, and relaxing or resizing it with learned potentials"}, "values": {"sites": {"Y1": {"Vzz_1e21_V_per_m2": 1.98, "asymmetry": 0.0}, "Y2": {"Vzz_1e21_V_per_m2": 5.11, "asymmetry": 0.24}, "Co": {"Vzz_1e21_V_per_m2": 3.5, "asymmetry": 0.0, "Vzz_axis": "along c", "isotope": "59Co", "quadrupole_coupling_size_MHz": 35.5, "highest_NQR_line_MHz": 7.61}, "Si": {"Vzz_1e21_V_per_m2": -2.09, "asymmetry": 0.82}}}, "ground_state": {"method": "r²SCAN", "program": "dft", "energy_above_hull_meV_per_atom": 23, "magnetic_order": "none"}, "notes_on_the_results": {"notes": ["By Löwdin's projections, Co's d orbitals hold 8.06 electrons, and dxy + dx²−y² − (dxz + dyz)/2 − dz² is −0.11, with z along the axis of Vzz. These counts move charge from anions to cations, so they compare only between sites with like neighbours, and to about 0.03 electron. A positive imbalance makes Vzz more positive, but uneven p orbitals, which aren't counted, often outweigh it.", "At Y1, Y2 and Si, a coarser mesh of k-points may change the gradient by up to a quarter, or by 0.04 × 10²¹ V/m² where it is small.", "Where the asymmetry is near 1, Vzz's sign and axis say little."]}, "run_times": {"this_property": ["r²SCAN single point with electric field gradients (12 atoms, 1,024 k-points): 11 s on 16 vCPUs (Intel Xeon).", "r²SCAN single point with electric field gradients (12 atoms, 588 k-points): 25 s on 4 vCPUs (Intel Xeon).", "r²SCAN single point (12 atoms, 588 k-points): 23 s on 4 vCPUs (Intel Xeon).", "Together these used 6.1 vCPU-minutes."]}}